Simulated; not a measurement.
{"formula": "C10H24AlN3", "space_group": "P-1", "property": "refractive index and optical absorption", "method": {"name": "r²SCAN+rVV10 by independent particles, moved to HSE06's gap, without excitons, local fields, phonons or spin–orbit coupling", "program": "dft", "known_error": "In our tests on three crystals of molecules or rare-gas atoms the refractive index was 6 to 9% too high, partly because their relaxed cells are denser than the measured ones."}, "notes": ["The onsets rest on HSE06's gap, which is too narrow in such crystals, and leave out excitons, which lower a real edge and so take back much of that error, or reverse it. In our two tests, that gap lay 0.3 and 0.4 eV above the measured edge of absorption.", "The remaining notes are on the crystal's structure and ground state.", "In a crystal of molecules, the gap in r²SCAN+rVV10 was typically 35 to 45% narrower than by G₀W₀ in our tests."], "values": {"refractive_index_at_long_wavelengths": 1.62, "electronic_permittivity": 2.63, "refractive_index_at_589_nm": 1.64, "refractive_index_at_589_nm_by_polarisation": {"at 28° from b": 1.63, "at 47° from c": 1.64, "another way at 47° from c": 1.64}, "birefringence_at_long_wavelengths": 0.012, "birefringence_at_589_nm": 0.012, "abbe_number": 56, "onset_of_direct_absorption_at_1_per_μm_eV": 6.01, "onset_above_band_gap_eV": 0.42, "onset_of_direct_absorption_at_10_per_μm_eV": 6.38, "direct_absorption_at_589_nm_per_μm": 0, "efficiency_of_an_ideal_solar_cell_0.5_μm_thick_by_direct_absorption_percent": 0.0}, "structure": {"cell": {"a": 8.062, "b": 8.855, "c": 9.568, "alpha": 101.24, "beta": 106.2, "gamma": 109.11}, "sites": [["N", "2i", 0.0099, 0.3597, 0.2856], ["N", "2i", 0.0769, 0.863, 0.6008], ["N", "2i", 0.2591, 0.3325, 0.4736], ["H", "2i", 0.0173, 0.6741, 0.9478], ["H", "2i", 0.0559, 0.5363, 0.169], ["H", "2i", 0.0612, 0.6366, 0.4568], ["H", "2i", 0.0706, 0.1467, 0.8616], ["H", "2i", 0.1029, 0.8108, 0.3853], ["H", "2i", 0.1018, 0.9014, 0.8301], ["H", "2i", 0.1435, 0.0788, 0.3723], ["H", "2i", 0.1826, 0.6087, 0.8929], ["H", "2i", 0.1751, 0.3357, 0.8305], ["H", "2i", 0.2157, 0.2802, 0.2427], ["H", "2i", 0.2107, 0.5138, 0.6265], ["H", "2i", 0.2625, 0.8232, 0.7804], ["H", "2i", 0.2857, 0.8075, 0.5372], ["H", "2i", 0.2493, 0.8939, 0.1944], ["H", "2i", 0.2986, 0.4983, 0.3467], ["H", "2i", 0.3614, 0.359, 0.0922], ["H", "2i", 0.3832, 0.4429, 0.7122], ["H", "2i", 0.3875, 0.1716, 0.026], ["H", "2i", 0.4108, 0.9204, 0.1006], ["H", "2i", 0.4325, 0.5815, 0.6053], ["H", "2i", 0.4211, 0.7154, 0.2557], ["H", "2i", 0.4595, 0.076, 0.2697], ["H", "2i", 0.5012, 0.3519, 0.9814], ["H", "2i", 0.5091, 0.1217, 0.5777], ["Al", "2i", 0.2321, 0.1121, 0.6603], ["C", "2i", 0.036, 0.595, 0.854], ["C", "2i", 0.1165, 0.8119, 0.7412], ["C", "2i", 0.1341, 0.7727, 0.4879], ["C", "2i", 0.1333, 0.1678, 0.4644], ["C", "2i", 0.198, 0.2238, 0.8462], ["C", "2i", 0.2041, 0.3709, 0.3333], ["C", "2i", 0.3215, 0.4741, 0.6108], ["C", "2i", 0.3703, 0.2794, 0.9941], ["C", "2i", 0.4005, 0.9396, 0.2139], ["C", "2i", 0.4985, 0.1474, 0.6912]], "relaxed_in": "r²SCAN+rVV10", "starting_structure": "a measured one from the Crystallography Open Database"}, "ground_state": {"method": "r²SCAN+rVV10", "program": "dft", "energy_above_hull_meV_per_atom": 193, "magnetic_order": "none"}, "notes_on_the_results": {"notes": ["Every transition is moved up by 1.04 eV, which makes the least direct gap 5.59 eV, as in HSE06. That is also its band gap.", "The transition across r²SCAN+rVV10's least direct gap, at Γ, is forbidden or nearly so: its Kane energy 2|p|²/m is under 0.01 eV. The first transition at that point whose mean Kane energy is 1 eV or more lies 2.29 eV higher.", "Direct absorption that is under 1 per μm, but can still matter in a thick piece, begins at the least direct gap of 5.59 eV.", "Some polarisation reaches 1 per μm at 5.88 eV, and at 6.21 eV all of them do, a spread of 0.33 eV. The first polarisation lies at 44° from b and the last at 25° from b, 67° apart.", "The remaining notes are on the crystal's structure and ground state.", "Its volume ends 5% smaller than in the measured structure from which it began. The calculation leaves out thermal and zero-point expansion."]}, "run_times": {"this_property": ["HSE06 single point with band energies (76 atoms, 12 k-points, bands at 6 k-points): 34 s on 16 vCPUs (Intel Xeon).", "r²SCAN+rVV10 single point with independent-particle optics (76 atoms, 36 k-points, 242 bands, k·p interpolation between the k-points): 51 s on 16 vCPUs (AMD EPYC).", "r²SCAN+rVV10 single point with independent-particle optics (76 atoms, 36 k-points, 1 k-point for the optics, 113 empty bands): 35 s on 16 vCPUs (AMD EPYC).", "Together these used 32 vCPU-minutes."]}}